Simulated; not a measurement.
{"material": "GaAs₀.₂₅Sb₀.₇₅/ZnTe on ZnTe(110)", "family": "junctions between semiconductors of different families", "design": {"substrate": "ZnTe", "face": "110", "first": "GaAs0.25Sb0.75", "second": "ZnTe"}, "junction": "GaAs₀.₂₅Sb₀.₇₅/ZnTe on ZnTe(110)", "substrate": "ZnTe", "face": "110", "method": "VASP. Each layer is strained to the substrate's lattice and relaxed in r²SCAN+rVV10. Its band edges are HSE06's, plus the shift that spin–orbit coupling gives the valence edge in r²SCAN. A superlattice of the two, relaxed in r²SCAN, lines them up. An alloy's conduction edge is the centre of its lowest unfolded valley. Its valence edge comes from the centre of its cell's three top levels, split again by the standard three-band formula, with its parents' calculated splitting under this strain and the cell's own strength of spin–orbit coupling.", "check_against_measurements": {"summary": "Against 14 measured junctions between families, the barrier for holes missed by 0.38 eV on average and by up to 0.75. Ten have germanium or its tin alloy as one side, six of them from one laboratory, and all ten steps came out too large in size. Only two join a III–V to a II–VI, and both came out about 0.2 eV too small. The other two, with silicon and copper chloride, came out 0.6 eV too small, and silicon-rich layers were left out of these rules after that was seen. Ten were measured on (001), where the offset depends on the interface's make-up, and all were calculated on (110). Barriers for electrons missed by 0.34 on average, their changes were no better than predicting none, and the gaps weren't scored.", "properties": {"barrier for holes": {"bar": "missed, with values 0.38 eV off on average against a bar of 0.34, though its error in a change is 0.17 where predicting no change has 0.49", "least_change_taken_as_resolved": "0.65 eV"}}, "failed": {"barrier for electrons": "an error in a change of 0.34 eV, against a bar of 0.17 and 0.33 for predicting no change"}}, "limits": "The atoms are at rest and the interfaces abrupt. Each layer is taken as coherent and uniform, whether or not it could be grown so. This method's gaps are mostly too small, by up to about 0.3 eV in cubic III–V compounds, 0.5 in cubic II–VI ones and 0.9 in ZnO, so it can close a narrow gap that is really open. Real interfaces between families mix and dope each other, which is left out. Against the centre of the top levels in cells of 256 atoms, in r²SCAN without spin–orbit coupling, an alloy's valence edge was mostly within 0.04 eV, but up to 0.12 too low in alloys of very unlike anions, whose highest, partly localised level lay up to 0.18 above it. The small cell also mixes the valleys, so the conduction edge can lie 0.3 eV above the cell's lowest level, and is then uncertain by about 0.1.", "definition": "A barrier is the step in energy that a carrier meets in passing from the first layer into the second, as the mean of the superlattice's two interfaces. For electrons it is the second layer's conduction edge less the first's, and for holes the first layer's valence edge less the second's.", "barriers_eV": {"HSE06": {"electrons": 0.976, "holes": 0.829}, "HSE06 with spin–orbit coupling": {"electrons": 0.976, "holes": 0.701}}, "alignment_as_calculated": "of type I, with both carriers in the first layer", "first_layer": {"material": "GaAs0.25Sb0.75", "cell": "one special quasirandom structure of 32 atoms", "unstrained_a_by_Vegards_law_A": 5.995, "mean_strain_in_plane_percent": 1.53, "strain_along_growth_axis_percent": -0.71, "mean_tensile_stress_in_plane_GPa": 1.9, "mean_bond_lengths_A": {"Ga–As": 2.514, "Ga–Sb": 2.653}, "band_gap_eV": {"HSE06": 0.46, "HSE06 with spin–orbit coupling": 0.311}, "HSE06_valleys_above_conduction_edge_eV": {"Γ": [0.0], "L": [0.35, 0.33, 0.54, 0.56], "Δ": [0.9, 0.89, 0.92], "X": [0.97, 0.95, 0.93]}, "splitting_of_top_two_valence_bands_from_its_parents_under_this_strain_eV": 0.121, "small_cells_own_highest_level_above_the_valence_edge_eV": 0.03, "structure_before_relaxing": {"cell_A": [[8.608, 0.0, 0.0], [0.0, 12.174, 0.0], [0.0, 0.0, 8.401]], "symbols": ["Ga", "As", "Ga", "As", "Ga", "Sb", "Ga", "Sb", "Ga", "Sb", "Ga", "As", "Ga", "Sb", "Ga", "As", "Ga", "Sb", "Ga", "Sb", "Ga", "Sb", "Ga", "Sb", "Ga", "Sb", "Ga", "Sb", "Ga", "Sb", "Ga", "Sb"], "positions_A": [[0.0, 0.0, 1.05], [0.0, 1.522, 3.15], [2.152, 3.044, 3.15], [2.152, 4.565, 1.05], [0.0, 0.0, 5.251], [0.0, 1.522, 7.351], [2.152, 3.044, 7.351], [2.152, 4.565, 5.251], [0.0, 6.087, 1.05], [0.0, 7.609, 3.15], [2.152, 9.13, 3.15], [2.152, 10.652, 1.05], [0.0, 6.087, 5.251], [0.0, 7.609, 7.351], [2.152, 9.13, 7.351], [2.152, 10.652, 5.251], [4.304, 0.0, 1.05], [4.304, 1.522, 3.15], [6.456, 3.044, 3.15], [6.456, 4.565, 1.05], [4.304, 0.0, 5.251], [4.304, 1.522, 7.351], [6.456, 3.044, 7.351], [6.456, 4.565, 5.251], [4.304, 6.087, 1.05], [4.304, 7.609, 3.15], [6.456, 9.13, 3.15], [6.456, 10.652, 1.05], [4.304, 6.087, 5.251], [4.304, 7.609, 7.351], [6.456, 9.13, 7.351], [6.456, 10.652, 5.251]]}, "structure_after_relaxing": {"cell_A": [[8.608, 0.0, 0.0], [0.0, 12.174, 0.0], [0.0, 0.0, 8.418]], "symbols": ["Ga", "As", "Ga", "As", "Ga", "Sb", "Ga", "Sb", "Ga", "Sb", "Ga", "As", "Ga", "Sb", "Ga", "As", "Ga", "Sb", "Ga", "Sb", "Ga", "Sb", "Ga", "Sb", "Ga", "Sb", "Ga", "Sb", "Ga", "Sb", "Ga", "Sb"], "positions_A": [[0.1, -0.002, 1.139], [0.061, 1.498, 3.139], [2.068, 3.026, 3.071], [2.132, 4.545, 1.076], [0.112, 0.016, 5.172], [0.051, 1.512, 7.38], [2.146, 3.119, 7.462], [2.137, 4.555, 5.246], [0.112, 6.022, 1.051], [0.044, 7.645, 3.137], [2.147, 9.279, 3.159], [2.134, 10.689, 1.071], [0.015, 6.103, 5.259], [0.048, 7.644, 7.382], [2.134, 9.297, 7.366], [2.135, 10.694, 5.244], [4.201, -0.088, 1.054], [4.267, 1.505, 3.136], [6.564, 2.904, 3.151], [6.474, 4.544, 1.069], [4.187, -0.06, 5.253], [4.248, 1.507, 7.381], [6.456, 2.98, 7.371], [6.475, 4.542, 5.244], [4.19, 5.998, 1.072], [4.252, 7.645, 3.139], [6.452, 9.098, 3.136], [6.471, 10.692, 1.066], [4.291, 6.082, 5.245], [4.258, 7.641, 7.385], [6.471, 9.119, 7.383], [6.467, 10.683, 5.244]]}}, "second_layer": {"material": "ZnTe", "cell": "four atoms", "unstrained_a_by_Vegards_law_A": 6.087, "mean_strain_in_plane_percent": 0.0, "strain_along_growth_axis_percent": 0.0, "mean_tensile_stress_in_plane_GPa": 0.0, "mean_bond_lengths_A": {"Zn–Te": 2.636}, "band_gap_eV": {"HSE06": 2.265, "HSE06 with spin–orbit coupling": 1.989}, "HSE06_valleys_above_conduction_edge_eV": {"Γ": [-0.0], "L": [0.41, 0.41, 0.41, 0.41], "Δ": [0.7, 0.7, 0.7], "X": [0.78, 0.78, 0.78]}, "r2SCAN_splitting_of_top_two_valence_bands_eV": 0.0, "structure_before_relaxing": {"cell_A": [[4.304, 0.0, 0.0], [0.0, 6.087, 0.0], [0.0, 0.0, 4.304]], "symbols": ["Zn", "Te", "Zn", "Te"], "positions_A": [[0.0, 0.0, 1.076], [0.0, 1.522, 3.228], [2.152, 3.044, 3.228], [2.152, 4.565, 1.076]]}, "structure_after_relaxing": {"cell_A": [[4.304, 0.0, 0.0], [0.0, 6.087, 0.0], [0.0, 0.0, 4.304]], "symbols": ["Zn", "Te", "Zn", "Te"], "positions_A": [[0.0, 0.0, 1.076], [0.0, 1.522, 3.228], [2.152, 3.044, 3.228], [2.152, 4.565, 1.076]]}}, "superlattice_before_relaxing": {"cell_A": [[8.608, 0.0, 0.0], [0.0, 12.174, 0.0], [0.0, 0.0, 34.052]], "symbols": ["Ga", "As", "Ga", "As", "Ga", "Sb", "Ga", "Sb", "Ga", "Sb", "Ga", "As", "Ga", "Sb", "Ga", "As", "Ga", "Sb", "Ga", "Sb", "Ga", "Sb", "Ga", "Sb", "Ga", "Sb", "Ga", "Sb", "Ga", "Sb", "Ga", "Sb", "Ga", "As", "Ga", "As", "Ga", "Sb", "Ga", "Sb", "Ga", "Sb", "Ga", "As", "Ga", "Sb", "Ga", "As", "Ga", "Sb", "Ga", "Sb", "Ga", "Sb", "Ga", "Sb", "Ga", "Sb", "Ga", "Sb", "Ga", "Sb", "Ga", "Sb", "Zn", "Te", "Zn", "Te", "Zn", "Te", "Zn", "Te", "Zn", "Te", "Zn", "Te", "Zn", "Te", "Zn", "Te", "Zn", "Te", "Zn", "Te", "Zn", "Te", "Zn", "Te", "Zn", "Te", "Zn", "Te", "Zn", "Te", "Zn", "Te", "Zn", "Te", "Zn", "Te", "Zn", "Te", "Zn", "Te", "Zn", "Te", "Zn", "Te", "Zn", "Te", "Zn", "Te", "Zn", "Te", "Zn", "Te", "Zn", "Te", "Zn", "Te", "Zn", "Te", "Zn", "Te", "Zn", "Te", "Zn", "Te"], "positions_A": [[0.1, 12.172, 1.139], [0.061, 1.498, 3.139], [2.068, 3.026, 3.071], [2.132, 4.545, 1.076], [0.112, 0.016, 5.172], [0.051, 1.512, 7.38], [2.146, 3.119, 7.462], [2.137, 4.555, 5.246], [0.112, 6.022, 1.051], [0.044, 7.645, 3.137], [2.147, 9.279, 3.159], [2.134, 10.689, 1.071], [0.015, 6.103, 5.259], [0.048, 7.644, 7.382], [2.134, 9.297, 7.366], [2.135, 10.694, 5.244], [4.201, 12.086, 1.054], [4.267, 1.505, 3.136], [6.564, 2.904, 3.151], [6.474, 4.544, 1.069], [4.187, 12.114, 5.253], [4.248, 1.507, 7.381], [6.456, 2.98, 7.371], [6.475, 4.542, 5.244], [4.19, 5.998, 1.072], [4.252, 7.645, 3.139], [6.452, 9.098, 3.136], [6.471, 10.692, 1.066], [4.291, 6.082, 5.245], [4.258, 7.641, 7.385], [6.471, 9.119, 7.383], [6.467, 10.683, 5.244], [0.1, 12.172, 9.557], [0.061, 1.498, 11.557], [2.068, 3.026, 11.489], [2.132, 4.545, 9.494], [0.112, 0.016, 13.59], [0.051, 1.512, 15.797], [2.146, 3.119, 15.88], [2.137, 4.555, 13.664], [0.112, 6.022, 9.469], [0.044, 7.645, 11.555], [2.147, 9.279, 11.577], [2.134, 10.689, 9.488], [0.015, 6.103, 13.676], [0.048, 7.644, 15.799], [2.134, 9.297, 15.784], [2.135, 10.694, 13.662], [4.201, 12.086, 9.472], [4.267, 1.505, 11.554], [6.564, 2.904, 11.569], [6.474, 4.544, 9.487], [4.187, 12.114, 13.671], [4.248, 1.507, 15.799], [6.456, 2.98, 15.789], [6.475, 4.542, 13.662], [4.19, 5.998, 9.489], [4.252, 7.645, 11.557], [6.452, 9.098, 11.554], [6.471, 10.692, 9.484], [4.291, 6.082, 13.663], [4.258, 7.641, 15.802], [6.471, 9.119, 15.801], [6.467, 10.683, 13.662], [0.0, 0.0, 17.912], [0.0, 1.522, 20.064], [2.152, 3.044, 20.064], [2.152, 4.565, 17.912], [0.0, 0.0, 22.216], [0.0, 1.522, 24.368], [2.152, 3.044, 24.368], [2.152, 4.565, 22.216], [0.0, 0.0, 26.52], [0.0, 1.522, 28.672], [2.152, 3.044, 28.672], [2.152, 4.565, 26.52], [0.0, 0.0, 30.824], [0.0, 1.522, 32.976], [2.152, 3.044, 32.976], [2.152, 4.565, 30.824], [0.0, 6.087, 17.912], [0.0, 7.609, 20.064], [2.152, 9.13, 20.064], [2.152, 10.652, 17.912], [0.0, 6.087, 22.216], [0.0, 7.609, 24.368], [2.152, 9.13, 24.368], [2.152, 10.652, 22.216], [0.0, 6.087, 26.52], [0.0, 7.609, 28.672], [2.152, 9.13, 28.672], [2.152, 10.652, 26.52], [0.0, 6.087, 30.824], [0.0, 7.609, 32.976], [2.152, 9.13, 32.976], [2.152, 10.652, 30.824], [4.304, 0.0, 17.912], [4.304, 1.522, 20.064], [6.456, 3.044, 20.064], [6.456, 4.565, 17.912], [4.304, 0.0, 22.216], [4.304, 1.522, 24.368], [6.456, 3.044, 24.368], [6.456, 4.565, 22.216], [4.304, 0.0, 26.52], [4.304, 1.522, 28.672], [6.456, 3.044, 28.672], [6.456, 4.565, 26.52], [4.304, 0.0, 30.824], [4.304, 1.522, 32.976], [6.456, 3.044, 32.976], [6.456, 4.565, 30.824], [4.304, 6.087, 17.912], [4.304, 7.609, 20.064], [6.456, 9.13, 20.064], [6.456, 10.652, 17.912], [4.304, 6.087, 22.216], [4.304, 7.609, 24.368], [6.456, 9.13, 24.368], [6.456, 10.652, 22.216], [4.304, 6.087, 26.52], [4.304, 7.609, 28.672], [6.456, 9.13, 28.672], [6.456, 10.652, 26.52], [4.304, 6.087, 30.824], [4.304, 7.609, 32.976], [6.456, 9.13, 32.976], [6.456, 10.652, 30.824]]}, "superlattice_after_relaxing": {"cell_A": [[8.608, 0.0, 0.0], [0.0, 12.174, 0.0], [0.0, 0.0, 34.052]], "symbols": ["Ga", "As", "Ga", "As", "Ga", "Sb", "Ga", "Sb", "Ga", "Sb", "Ga", "As", "Ga", "Sb", "Ga", "As", "Ga", "Sb", "Ga", "Sb", "Ga", "Sb", "Ga", "Sb", "Ga", "Sb", "Ga", "Sb", "Ga", "Sb", "Ga", "Sb", "Ga", "As", "Ga", "As", "Ga", "Sb", "Ga", "Sb", "Ga", "Sb", "Ga", "As", "Ga", "Sb", "Ga", "As", "Ga", "Sb", "Ga", "Sb", "Ga", "Sb", "Ga", "Sb", "Ga", "Sb", "Ga", "Sb", "Ga", "Sb", "Ga", "Sb", "Zn", "Te", "Zn", "Te", "Zn", "Te", "Zn", "Te", "Zn", "Te", "Zn", "Te", "Zn", "Te", "Zn", "Te", "Zn", "Te", "Zn", "Te", "Zn", "Te", "Zn", "Te", "Zn", "Te", "Zn", "Te", "Zn", "Te", "Zn", "Te", "Zn", "Te", "Zn", "Te", "Zn", "Te", "Zn", "Te", "Zn", "Te", "Zn", "Te", "Zn", "Te", "Zn", "Te", "Zn", "Te", "Zn", "Te", "Zn", "Te", "Zn", "Te", "Zn", "Te", "Zn", "Te", "Zn", "Te", "Zn", "Te"], "positions_A": [[0.087, 12.167, 1.192], [0.061, 1.556, 3.128], [2.067, 3.087, 3.053], [2.129, 4.556, 1.04], [0.109, 0.067, 5.156], [0.047, 1.574, 7.352], [2.146, 3.175, 7.438], [2.137, 4.613, 5.226], [0.1, 5.996, 1.097], [0.045, 7.712, 3.106], [2.146, 9.353, 3.175], [2.127, 10.716, 1.091], [0.011, 6.158, 5.225], [0.044, 7.697, 7.356], [2.134, 9.346, 7.348], [2.135, 10.752, 5.248], [4.209, 12.076, 1.081], [4.267, 1.566, 3.107], [6.566, 2.961, 3.127], [6.473, 4.543, 1.022], [4.19, 12.17, 5.227], [4.25, 1.565, 7.357], [6.453, 3.043, 7.354], [6.473, 4.595, 5.223], [4.197, 5.962, 1.135], [4.249, 7.713, 3.113], [6.451, 9.167, 3.099], [6.475, 10.695, 0.983], [4.293, 6.139, 5.215], [4.259, 7.695, 7.357], [6.47, 9.176, 7.367], [6.465, 10.733, 5.223], [0.099, 12.23, 9.523], [0.064, 1.565, 11.512], [2.067, 3.097, 11.46], [2.132, 4.606, 9.464], [0.104, 0.102, 13.545], [0.013, 1.513, 15.784], [2.151, 3.031, 15.733], [2.132, 4.621, 13.638], [0.11, 6.08, 9.45], [0.049, 7.699, 11.541], [2.145, 9.343, 11.525], [2.133, 10.75, 9.451], [0.007, 6.177, 13.683], [0.016, 7.68, 15.826], [2.14, 9.224, 15.557], [2.131, 10.772, 13.588], [4.2, 12.147, 9.454], [4.26, 1.568, 11.539], [6.563, 2.957, 11.546], [6.471, 4.605, 9.471], [4.194, 12.185, 13.665], [4.29, 1.515, 15.832], [6.456, 3.016, 15.707], [6.477, 4.616, 13.628], [4.189, 6.057, 9.462], [4.244, 7.699, 11.532], [6.451, 9.144, 11.544], [6.469, 10.746, 9.473], [4.296, 6.141, 13.645], [4.288, 7.682, 15.782], [6.466, 9.168, 15.71], [6.471, 10.771, 13.624], [0.002, -0.014, 17.884], [0.0, 1.468, 20.079], [2.152, 2.985, 20.092], [2.154, 4.547, 17.951], [0.005, -0.043, 22.238], [0.003, 1.468, 24.396], [2.152, 2.989, 24.39], [2.153, 4.512, 22.241], [0.005, -0.053, 26.551], [-0.001, 1.457, 28.714], [2.152, 2.978, 28.696], [2.154, 4.506, 26.546], [0.017, -0.082, 30.864], [0.042, 1.491, 33.004], [2.151, 3.123, 33.117], [2.156, 4.497, 30.849], [0.009, 6.112, 17.9], [0.001, 7.551, 20.112], [2.153, 9.068, 20.057], [2.158, 10.616, 17.893], [0.004, 6.033, 22.259], [0.002, 7.558, 24.399], [2.152, 9.08, 24.379], [2.153, 10.6, 22.216], [0.006, 6.03, 26.542], [-0.001, 7.553, 28.689], [2.152, 9.07, 28.707], [2.153, 10.593, 26.547], [0.015, 6.018, 30.826], [0.045, 7.565, 32.97], [2.143, 9.217, 33.192], [2.156, 10.564, 30.886], [4.307, -0.001, 17.925], [4.305, 1.473, 20.111], [6.457, 2.992, 20.071], [6.453, 4.551, 17.923], [4.303, -0.049, 22.255], [4.303, 1.47, 24.4], [6.457, 2.987, 24.378], [6.459, 4.513, 22.228], [4.304, -0.058, 26.543], [4.306, 1.46, 28.692], [6.457, 2.987, 28.684], [6.46, 4.508, 26.531], [4.29, -0.075, 30.831], [4.261, 1.487, 32.961], [6.455, 2.995, 33.003], [6.451, 4.51, 30.83], [4.294, 6.125, 17.874], [4.305, 7.55, 20.102], [6.456, 9.066, 20.109], [6.454, 10.62, 17.972], [4.305, 6.032, 22.252], [4.304, 7.557, 24.397], [6.457, 9.076, 24.383], [6.459, 10.609, 22.241], [4.306, 6.03, 26.545], [4.307, 7.555, 28.694], [6.457, 9.077, 28.678], [6.459, 10.599, 26.531], [4.288, 6.038, 30.844], [4.259, 7.564, 33.01], [6.464, 9.073, 33.017], [6.455, 10.58, 30.833]]}, "run_times": ["r²SCAN+rVV10 relaxation of a strained layer in VASP, 2 runs (4 to 32 atoms): 68 to 1,595 s each on 16 vCPUs (AMD EPYC).", "r²SCAN and HSE06 levels of a strained layer in VASP, 2 runs (4 to 32 atoms): 184 to 3,107 s each on 16 vCPUs (AMD EPYC).", "r²SCAN levels of a strained layer, without and with spin–orbit coupling, in VASP, 2 runs (4 to 32 atoms): 60 to 1,509 s each on 16 vCPUs (AMD EPYC).", "r²SCAN relaxation of the superlattice in VASP (128 atoms): 2,683 s on 60 vCPUs (Intel Xeon)."]}